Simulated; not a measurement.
{"step": "CH3NCH* → CH2NCH* + H*", "face": "Ir(111)", "about": "Part of a network of reactions for the thermal atomic layer deposition of Ir on itself. The slab was cut from the crystal at rev-vdW-DF2's lattice (a = 3.859 Å), and is 11.1 Å thick, with its lowest 67% of atoms held. In rev-vdW-DF2's tests of this slab with Cl, CO and an adatom, a finer k-mesh than the energies' moved an energy of adsorption by up to 0.02 eV (1.0%), a wider cell (where the site was the same) by 0.05 eV (2.3%), and more held layers by 0.06 eV (2.9%), where the percentages are of those energies' mean size.", "method": "Plane-wave PAW DFT in our DFT code. rev-vdW-DF2 made the structures and vibrations, from starts that learned potentials proposed, and r²SCAN+rVV10, optB88-vdW and RPBE are single points on those structures. optB88-vdW is close kin to rev-vdW-DF2, so their agreement shows little, and RPBE has no dispersion, so it binds large fragments too weakly. A star marks what is adsorbed. Each fragment is alone in its cell on a clean face, where a film that grows is crowded and rough. Energies are electronic, with no zero-point energy unless they say so. The slab is Ir96, with its lowest 64 atoms held, in a cell of 1.03 nm² by 27.5 Å, with a dipole correction. Its k-mesh is 2×2 shifted for structures and 3×3 shifted for energies, which are extrapolated from a Gaussian smearing of 0.2 eV. Each energy had a search for lower electronic states. rev-vdW-DF2's also tested for a magnet, and the other methods have spin only where it found one. Wavenumbers are with the slab held still, so by the reduced mass the stretch of a bond to one of its atoms is too low, by up to about half where that atom is much the lighter. Reactants and products are each at their lowest found, and apart, from runs that aren't among those timed here. Atoms count as bonded within 1.22 times the sum of their covalent radii plus 0.1 Å, and hollows of different stacking aren't told apart.", "search": "The learned potential PET-MAD began 18 scans and 40 guesses with the bonds half made, and refined the lowest, which it also tried at 24 other places. Another learned potential climbed from 32 copies of the lowest tops. DFT tried 1 of the lowest paths, and a lower one may exist. Moves between sites and conformers are taken to be faster than the step. One calculator jumped between all these structures, which is the likely cause of any warning on its trajectory's energy.", "known_errors": ["Against 15 barriers of small molecules on Ru, Rh, Ir and NiAl, derived from measurements (three are those of functionals that match molecular beams, one of them RPBE), the mean absolute error was 0.41 eV (46% of the mean size) in rev-vdW-DF2, 0.50 (55%) in r²SCAN+rVV10, 0.35 (39%) in optB88-vdW and 0.16 (18%) in RPBE. On average rev-vdW-DF2 put the 7 from the gas 0.56 eV (77%) too low, the 5 splittings on the surface 0.29 eV (31%) too low and the 3 recombinations 0.28 eV (22%) too high. In rev-vdW-DF2, 29 differences between them of over 0.2 eV (0.87 on average) were 58% off, and 86% had the right sign. So rev-vdW-DF2 missed our pass mark (0.2 eV and 25%, with differences under 50% off and 85% right in sign). RPBE met it. Trends between faces are barely tested. No measured case had a halogen, a precursor or a large ligand, or was on Mo or a silicide.", "A random 162 steps were searched again on PET-MAD alone, about three times as hard and from another seed. In rev-vdW-DF2 its top was over 0.1 eV lower (about 14% of a typical barrier) in 24, and that much higher in 11. Only 10 of the lower ones were converged saddles that lead to the products, and those were at most 0.5 eV lower.", "As a test of the program alone, VASP made r²SCAN+rVV10 single points on the same structures for 1099 steps of smaller fragments without spin. Its barriers differed from our DFT code's by a mean 0.004 eV (0.6% of their mean size), and by at most 0.03."], "outcome": "The top is a saddle that was converged on DFT's forces, with a negative curvature along its mode. DFT relaxations from its two sides gave the structures before and after it. Those could stop at 0.05 eV/Å, so either may be a shelf and no true minimum.", "top_above_the_reactants_eV": {"rev-vdW-DF2": 0.83, "r²SCAN+rVV10": 0.85, "optB88-vdW": 0.92, "RPBE": 1.06, "range": "0.23 eV, 25% of their mean size (0.09 eV without RPBE)"}, "reaction_energy_eV": {"rev-vdW-DF2": 0.19, "r²SCAN+rVV10": 0.16, "optB88-vdW": 0.26, "RPBE": 0.32, "range": "0.16 eV, 69% of their mean size (0.10 eV without RPBE)", "signs": "agree"}, "rates": {"about": "By transition-state theory, at kT/h over the highest in free energy of the top and the two sides, with no tunnelling, diffusion or count of equivalent paths. Where two fragments meet, a constant is per site, and is to be multiplied by both coverages. The adsorbate's atoms vibrate harmonically on a rigid slab, with imaginary modes and those under 50 cm⁻¹ raised to that, which understates the entropy of what is loosely bound.", "°C": [200, 300, 400], "forward": {"rev-vdW-DF2_zero_point_change_to_the_top_eV": -0.18, "rev-vdW-DF2_prefactor_over_the_top_at_300_°C_per_s": "1.2e+12", "log10_rate_constant_per_s": {"rev-vdW-DF2": [5.1, 6.4, 7.3], "r²SCAN+rVV10": [4.9, 6.2, 7.1], "optB88-vdW": [4.1, 5.5, 6.5], "RPBE": [2.7, 4.3, 5.5], "range": [2.4, 2.1, 1.8], "range_without_RPBE": [1.0, 0.9, 0.8]}}, "backward": {"rev-vdW-DF2_zero_point_change_to_the_top_eV": -0.05, "rev-vdW-DF2_prefactor_over_the_top_at_300_°C_per_s": "2.6e+12", "log10_rate_constant_per_s": {"rev-vdW-DF2": [6.2, 7.3, 8.0], "r²SCAN+rVV10": [5.6, 6.8, 7.6], "optB88-vdW": [5.9, 7.1, 7.9], "RPBE": [5.1, 6.3, 7.3], "range": [1.1, 1.0, 0.7], "range_without_RPBE": [0.6, 0.5, 0.4]}}}, "in_rev-vdW-DF2": {"apart": {"CH3NCH*": "C to 1 Ir; N to 1 Ir", "CH2NCH*": "C to 2 Ir; N to 1 Ir", "H*": "H to 1 Ir"}, "along_the_path": {"before": {"eV_against_the_top_on_the_structures_mesh": -0.64, "parting_C4–H5_Å": 1.1, "bonded": "C to 2 Ir; N to 1 Ir"}, "top": {"eV_against_the_top_on_the_structures_mesh": 0.0, "parting_C4–H5_Å": 1.57, "bonded": "C to 2 Ir; N to 1 Ir; H to 1 Ir"}, "after": {"eV_against_the_top_on_the_structures_mesh": -0.62, "parting_C4–H5_Å": 3.2, "bonded": "C to 2 Ir; N to 1 Ir; H to 1 Ir"}}, "at_the_top": {"bonds_to_the_slab_Å": {"C1–Ir(s)": [2.08, 2.13], "N3–Ir(s)": [2.04], "H5–Ir(s)": [1.73]}, "own_bonds_Å": {"C1–H2": 1.1, "C1–N3": 1.41, "N3–C4": 1.34, "C4–H6": 1.09, "C4–H7": 1.1}, "bader_charge_e": -0.26, "bader_charges_e": {"C1": 0.15, "H2": 0.07, "N3": -1.07, "C4": 0.49, "H5": -0.04, "H6": 0.08, "H7": 0.07}, "work_function_eV": {"clean": 5.75, "with_it": 4.94}, "d_band_centre_of_the_bonded_atoms_when_clean_eV": -2.13, "largest_move_of_a_slab_atom_Å": 0.13, "wavenumbers_cm-1": "824i 182 230 314 367 434 461 564 636 736 875 954 966 1127 1198 1246 1403 1471 2965 2991 3117", "structure_Å": "C1 0.00 0.00 1.65; H2 -0.04 -0.68 2.52; N3 -0.17 1.37 1.93; C4 -1.14 1.84 2.73; H5 -2.37 1.86 1.75; H6 -1.15 2.91 2.92; H7 -1.54 1.17 3.51; Ir(s) 1.38 -0.31 0.13; Ir(s) -1.35 -0.37 0.05; Ir(s) 0.03 2.12 0.05; Ir(s) -2.73 2.05 0.07"}}, "run_times": ["a search for a fragment's poses with the learned potential PET-MAD (103 atoms): 640 s on 16 vCPUs (AMD EPYC).", "a search for a step's saddles with the learned potential PET-MAD (103 atoms): 1,247 s on 16 vCPUs (AMD EPYC).", "rev-vdW-DF2 search for a saddle and its ends in our DFT code, with the learned potential PET-MAD choosing the steps (103 atoms): 653 s on 16 vCPUs (AMD EPYC).", "rev-vdW-DF2 relaxation of a slab in our DFT code (96 atoms): 58 s on 16 vCPUs (AMD EPYC).", "rev-vdW-DF2 single point on a slab in our DFT code, with a search for lower electronic states, 3 runs (96 to 103 atoms): 30 to 662 s each on 16 vCPUs (AMD EPYC).", "r²SCAN+rVV10 single point on a slab in our DFT code, with a search for lower electronic states, 2 runs (96 to 103 atoms): 206 to 360 s each on 16 vCPUs (AMD EPYC).", "optB88-vdW single point on a slab in our DFT code, with a search for lower electronic states, 2 runs (96 to 103 atoms): 52 to 82 s each on 16 vCPUs (AMD EPYC).", "RPBE single point on a slab in our DFT code, with a search for lower electronic states, 2 runs (96 to 103 atoms): 39 to 68 s each on 16 vCPUs (AMD EPYC).", "searches for saddles and their ends with a learned potential, and not DFT (103 atoms): 20 s on one shared H100.", "rev-vdW-DF2 force constants of an adsorbate by finite differences in our DFT code, 2 runs (103 atoms): 473 to 650 s each on 16 vCPUs (AMD EPYC)."]}